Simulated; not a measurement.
{"formula": "La4Al3O10", "space_group": "I4/mmm", "property": "optical response and colour of a metal", "method": {"name": "r²SCAN", "program": "dft", "known_error": "In our tests on 21 metals, its reflectance near 633 nm missed the measured one by 4 percentage points in the median, but by 19 to 28 in copper, TiN and AuAl₂, and in an earlier test by 38 in VN."}, "notes": ["The spectrum is that of independent particles, without local fields or spin–orbit coupling. The free electrons' damping isn't calculated, but taken as 0.1 eV. The transitions between bands are smeared by 0.1 eV, and their lifetimes, which would smooth peaks and dips, are left out.", "A reflectance is a flat surface's at normal incidence, and the colour is that of its mirror reflection in daylight. They and ε are means over polarisations. The film is free-standing and has that mean ε, and the sunlight is AM1.5G. The sphere is far smaller than the wavelength, and a value for a range is a mean over photon energy. The dip is the lowest clear local minimum from 390 to 750 nm, and its place is only rough.", "r²SCAN misplaces the f levels of La, so the transitions from or to them are unreliable.", "The lowest plasmon is taken as the first energy at which ε₁ rises through zero with an ε₂ under 2, or under 5 if that zero is sharp. The strongest peak of energy loss can lie far higher."], "values": {"unscreened_plasma_energy_of_free_electrons_eV": 1.59, "least_unscreened_plasma_energy_over_polarisations_eV": 0.38, "polarisation_of_plasmon_and_onset": "across c", "lowest_plasmon_eV": 0.71, "interband_onset_eV": 0.78, "width_of_clear_window_above_plasmon_eV": 0.08, "reflectance_percent": {"450 nm": 13, "550 nm": 10, "633 nm": 11, "650 nm": 12}, "permittivity_at_633_nm": {"ε1": 3.1, "ε2": 1.7}, "dip_in_reflectance": {"wavelength_nm": 570, "reflectance_percent": 10}, "interband_ε2": {"0.5 eV": 0.02, "0.75 eV": 0.67, "1 eV": 1.6, "1.25 eV": 2.7, "1.5 eV": 3.5, "2 eV": 1.6, "3 eV": 0.89, "5 eV": 0.57}, "colour_CIELAB": {"L*": 39, "a*": 1, "b*": -5, "C*": 6}, "sunlight_absorbed_by_an_opaque_piece_percent": 84, "daylight_through_a_10_nm_film_percent": 88, "width_of_hyperbolic_range_eV": 0.34, "absorption_of_a_small_sphere_in_water_um2_per_um3": {"400 to 700 nm": 5.6, "700 to 1350 nm": 6.7}, "mean_interband_ε2_from_800_to_2500_nm": 1.8}, "structure": {"cell": {"a": 3.779, "c": 27.734}, "sites": [["La", "4e", 0, 0, 0.2962], ["La", "4e", 0, 0, 0.4318], ["Al", "2a", 0, 0, 0], ["Al", "4e", 0, 0, 0.1372], ["O", "4c", 0, 0.5, 0], ["O", "4e", 0, 0, 0.0685], ["O", "4e", 0, 0, 0.2081], ["O", "8g", 0, 0.5, 0.1368]], "relaxed_in": "r²SCAN", "starting_structure": "a calculated one from the Alexandria database"}, "ground_state": {"method": "r²SCAN", "program": "dft", "energy_above_hull_meV_per_atom": 45, "magnetic_order": "none"}, "notes_on_the_results": {"notes": ["The free electrons' plasma energy is 1.59 eV (1.9 across c and 0.4 along c). The plasmon is given for light polarised across c, where the crystal conducts best. With the transitions between bands, the lowest plasmon lies at 0.71 eV, where that polarisation's ε₁ rises through zero and ε₂, with the free electrons' part, is 1.5. By axis, the lowest plasmons are: 0.71 eV across c and none under 8 eV (a zero at 0.12 eV is too damped) along c.", "Up to 8 eV, the mean ε₂ of the transitions between bands has local peaks of 3.5 at 1.5 eV and 1.3 at 2.8 eV. For light polarised across c, the ε₂ of the transitions between bands first reaches 1 at 0.78 eV. It stays under 1 from the plasmon up to 0.78 eV, which is a clear window of 0.08 eV, less than the transitions are smeared by.", "At 633 nm, depending on the polarisation, it reflects 9% across c and 15% along c, a contrast of 6 points.", "Between 0.5 and 5 eV, a small sphere of it in water absorbs with its most prominent peak at 0.60 eV, where its cross-section for each volume is 23 μm² per μm³ and ε is −3.2 + 1.8i for the polarisation that absorbs most. The sphere's plasmon needs ε₁ near −3.5 and a small ε₂.", "From 0.3 eV, the lowest energy that is looked at, to 0.64 eV the crystal is hyperbolic: ε₁ is negative for one polarisation and positive for another, and in both larger in size than ε₂. The loss matters least at 0.43 eV, where ε is −13 + 4.4i across c and 5.5 + 0.19i along c. Its upper end is set by the negative ε₁, and just beyond it ε is −1.5 + 1.5i across c."]}, "run_times": {"this_property": ["r²SCAN single point with independent-particle optics (17 atoms, 288 k-points, 113 empty bands): 29 min on 4 vCPUs (AMD EPYC)."]}}